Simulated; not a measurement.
{"formula": "LiYPt2Ga2", "space_group": "P-3m1", "property": "relaxed structure and formation energy", "method": {"name": "r²SCAN", "program": "our DFT code", "known_error": "On alloys and other crystals with few anions or none in our tests, it missed measured formation enthalpies by 0.05 eV per atom and volumes by 1.5% on average. Its competing phases and elements may have used any of our builds. Put on one zero, their energies agreed within 0.13 meV per atom in nine of ten, but about one magnetic run in fifty ended in another state."}, "notes": ["A learned potential took the relaxation's first steps, and DFT finished it. No distortion of lower symmetry was looked for, except any that an order of spins or orbitals brings, so the crystal may be unstable against one.", "The values with spin–orbit coupling rest on a further run, with no atom moved. All the others leave it out. In our tests on six compounds, our DFT code and VASP differed by 0.01 eV per atom on average in the coupling's effect on the formation energy.", "The hull is built from a list of measured and predicted phases of these elements, in the same method. Most of those were relaxed by a learned potential and then loosely by DFT, which in a few left the potential's cell as it was.", "In our tests the cohesive energies of 22 transition metals missed by 0.4 eV per atom on average, and a compound carries its elements' errors in proportion.", "The states at the Fermi level are averaged over about 0.1 eV.", "Our list of phases has no other structure of this formula, so none was compared."], "structure": {"cell": {"a": 4.334, "c": 6.446}, "sites": [["Li", "1a", 0, 0, 0], ["Y", "1b", 0, 0, 0.5], ["Pt", "2d", "1/3", "2/3", 0.222], ["Ga", "2d", "1/3", "2/3", 0.815]], "relaxed_in": "r²SCAN", "before_relaxation": {"source": "a calculated one from the Alexandria database", "space_group": "P-3m1", "cell": {"a": 4.375, "c": 6.467}, "sites": [["Li", "1a", 0, 0, 0], ["Y", "1b", 0, 0, 0.5], ["Pt", "2d", "1/3", "2/3", 0.2234], ["Ga", "2d", "1/3", "2/3", 0.8131]]}}, "values": {"formation_energy_eV_per_atom": -0.989, "energy_above_hull_meV_per_atom": 0, "cohesive_energy_eV_per_atom": 4.78, "band_gap_eV": 0.0, "states_at_fermi_level_per_eV_per_atom": 0.41, "unenhanced_sommerfeld_coefficient_mJ_per_K2_per_mol_of_atoms": 0.96, "density_g_per_cm3": 9.91, "volume_Å3_per_atom": 17.48, "magnetic_order": "none", "formation_energy_with_spin_orbit_eV_per_atom": -0.972, "band_gap_with_spin_orbit_eV": 0.0, "states_at_fermi_level_with_spin_orbit_per_eV_per_atom": 0.41, "dimensions_of_bonding": 3, "is_polar": false, "nearest_neighbours_Å": {"Pt–Ga": 2.51, "Li–Ga": 2.77, "Y–Pt": 3.08}, "neighbours": {"Li": "6 Ga at 2.77 Å, 6 Pt at 2.88 Å and 2 Y at 3.22 Å", "Y": "6 Pt at 3.08 Å, 6 Ga at 3.22 Å and 2 Li at 3.22 Å", "Pt": "4 Ga (3 at 2.51 and 1 at 2.62 Å), 3 Li at 2.88 Å and 3 Y at 3.08 Å", "Ga": "4 Pt (3 at 2.51 and 1 at 2.62 Å), 3 Li at 2.77 Å and 3 Y at 3.22 Å"}, "shortest_distances_of_other_pairs_Å": {"Ga–Ga": 3.46, "Pt–Pt": 3.8}, "lowest_mixture_of_other_formulas": [{"formula": "Y4Pt7Ga6", "space_group": "Im-3m", "share_of_atoms": 0.405, "formation_energy_eV_per_atom": -1.127, "structure_is_from": "our own calculations"}, {"formula": "YPtGa", "space_group": "Pnma", "share_of_atoms": 0.214, "formation_energy_eV_per_atom": -1.203, "structure_is_from": "the Materials Project"}, {"formula": "Li3Pt2Ga3", "space_group": "R3m", "share_of_atoms": 0.191, "formation_energy_eV_per_atom": -0.708, "structure_is_from": "Alexandria"}, {"formula": "Li2PtGa", "space_group": "F-43m", "share_of_atoms": 0.191, "formation_energy_eV_per_atom": -0.693, "structure_is_from": "the Materials Project"}], "energy_above_that_mixture_meV_per_atom": -9}, "notes_on_the_results": {"notes": ["The formation energy is relative to bcc Li, hcp Y (ferromagnetic in r²SCAN, unlike the real metal; the moments lower that metal by about 40 meV per Y atom), fcc Pt and α-Ga.", "No lower state came from starting with parallel spins."]}, "run_times": {"relaxation_and_ground_state": ["The learned potential PET-MAD, first guess at the structure, which DFT may not use (6 atoms): 13 s on 4 vCPUs (Intel Xeon).", "Our DFT code, r²SCAN single point, 5 runs (6 atoms): from 7 s (384 k-points, light settings) to 15 s (972 k-points) on 4 vCPUs (Intel Xeon), summing to 55 s.", "Our DFT code, r²SCAN relaxation (6 atoms, 450 k-points, 5 steps): 20 s on 4 vCPUs (Intel Xeon).", "Our DFT code, r²SCAN relaxation (6 atoms, 972 k-points, 4 steps): 7 s on 16 vCPUs (Intel Xeon).", "Our DFT code, r²SCAN single point with band energies (6 atoms, 450 k-points, bands at 254 k-points): 27 s on 4 vCPUs (Intel Xeon).", "Our DFT code, r²SCAN single point with density of states (6 atoms, 240 k-points, 1,920-point k-mesh for the density of states): 11 s on 4 vCPUs (Intel Xeon).", "Our DFT code, r²SCAN+SOC single point with density of states (6 atoms, 240 k-points, 1,920-point k-mesh for the density of states): 16 s on 16 vCPUs (Intel Xeon).", "Together these used 15 vCPU-minutes."]}}